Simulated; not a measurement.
{"formula": "KOs2O6", "space_group": "Fd-3m", "property": "sound speeds, the Debye temperature, and rough estimates of the thermal conductivity", "method": {"name": "Christoffel's equation for sound, starting from the crystal as relaxed in optB88-vdW", "program": "VASP 6.6.1", "run_in": "optB88-vdW", "by_quantity": ["Debye temperature, longitudinal speed of sound, transverse speed of sound: optB88-vdW, from the elastic constants"], "in_general": "The elastic constants, from strained cells in the ground state's own method, give the speeds and the Debye temperature. Cahill's model gives the conductivity of a glass, and Slack's formula a rough one for the crystal, with no scattering calculated and the anharmonicity guessed from Poisson's ratio. In our test on 51 measured crystals, with r²SCAN's elastic constants, Slack's was typically off by a factor of 2.6, either way. The ground state's own program gives the stresses. Our own scripts fit the elastic constants to them, and apply the published formulas."}, "structure": {"origin_choice": 2, "cell": {"a": 10.161}, "sites": [["K", "8a", 0.125, 0.125, 0.125], ["Os", "16d", 0.5, 0.5, 0.5], ["O", "48f", 0.4335, 0.125, 0.125]], "relaxed_in": "optB88-vdW", "starting_structure": "a measured one from the Crystallography Open Database"}, "values": {"longitudinal_sound_speed_of_a_polycrystal_in_km/s": 6.03, "shear_sound_speed_of_a_polycrystal_in_km/s": 3.5, "Debye_mean_of_the_sound_speeds_in_km/s": 3.88, "highest_sound_speed_in_any_direction_in_km/s": 6.22, "lowest_sound_speed_in_any_direction_in_km/s": 3.16, "acoustic_impedance_of_a_polycrystal_in_MRayl": 39.4, "Debye_temperature_from_the_elastic_constants_in_K": 473, "least_lattice_thermal_conductivity_at_300_K_by_Cahill's_model_in_W/(m_K)": 1.05, "lattice_thermal_conductivity_at_300_K_by_Slack's_formula_in_W/(m_K)": null}, "notes_on_the_results": {"notes": ["Sound, from the elastic constants by VASP's optB88-vdW: in a polycrystal 6.03 km/s lengthwise and 3.50 in shear, from a bulk modulus of 131 GPa, a shear modulus of 80.1 GPa and a density of 6.53 g/cm³. Its acoustic impedance is 39.4 MRayl.", "The three waves' speeds in km/s are 5.77, 3.75 and 3.75 along a. Over all directions they range from 3.16 to 6.22.", "Debye temperature: 473 K, from a mean speed of 3.88 km/s, which is over the single crystal's directions and weights the slowest waves most.", "Cahill's model gives 1.05 W/(m K) at 300 K for the conductivity that its lattice would have as a glass, which is roughly the least that it could have.", "In optB88-vdW it is a metal, whose electrons carry and scatter heat, so Slack's estimate is left out."]}, "run_times": {"this_calculation": ["The learned potential PET-OMat, finite-difference Hessian to precondition DFT's relaxation, 2 runs (18 atoms): 11 to 13 s each on 4 vCPUs (AMD EPYC).", "VASP, optB88-vdW relaxation in a fixed cell for the elastic constants, 2 runs (18 atoms, 8×8×8 k-mesh): 22 min (5 steps) and 27 min (6 steps) on 32 vCPUs (AMD EPYC).", "Together these used 26 vCPU-hours."]}}